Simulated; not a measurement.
{"formula": "Sn2P2Se6", "space_group": "P2_1/c", "property": "formation and cohesive energy", "units": {"formation energy": "eV per atom", "cohesive energy": "eV per atom"}, "notes": ["The measured volume is a single paper's, mostly at room temperature, and other papers' can differ from it by 1 or 2%.", "These energies are for 0 K, without zero-point motion, and without spin–orbit coupling unless their method names it.", "The starting structure is a measured one from the Crystallography Open Database, with 20 atoms in the primitive cell.", "A method without structure_from relaxed the crystal itself. Its time sums all of its runs on this crystal, with any search of magnetic orders. A method with structure_from starts from that ground state, whose runs its time leaves out, and so does one with relaxed_again_from, which then relaxes the crystal by its own method. Runs on elements and free atoms, which many crystals share, are mostly left out too. Machines differ, so like runs' times can differ severalfold. K-points are counted before symmetry."], "caution": "Some of these results are doubtful; see the notes after them.", "calculated": {"the local density approximation": [{"method": "LDA", "program": "our DFT code", "notes": ["Its PAW files were made for PBE, and in tests two programs' LDA formation energies typically differed by 0.01 eV per atom, and by 0.02 in oxides."], "values": {"formation energy": -0.241}, "volume_above_measured_percent": -6.2, "vCPU_hours": 0.51, "longest_run": "Our DFT code, LDA single point (20 atoms, 24 k-points, spin-polarised): 27 s on 4 vCPUs (AMD EPYC)", "notes_on_the_results": {"notes": ["Its formation energy is from white Sn (space group I4_1/amd; LDA puts this form 18 meV per atom lower than grey Sn), black P (space group Cmce; measured enthalpies usually start from red P or else from white P, which lies higher) and trigonal Se (space group P3_121)."]}}], "GGAs": [{"method": "AM05", "program": "VASP 6.6.1", "values": {"formation energy": -0.258}, "volume_above_measured_percent": 0.8}, {"method": "BLYP", "program": "our DFT code", "caution": "Some of these results are doubtful; see the notes after them.", "values": {"formation energy": -0.212}, "volume_above_measured_percent": 27.0, "vCPU_hours": 1.4, "longest_run": "Our DFT code, BLYP relaxation, unconverged (20 atoms, 24 k-points, 30 steps): 3.2 min on 16 vCPUs (AMD EPYC)"}, {"method": "PBE", "program": "VASP 6.6.1", "values": {"formation energy": -0.253}, "volume_above_measured_percent": 7.9}, {"method": "PBE", "program": "our DFT code", "values": {"formation energy": -0.255}, "volume_above_measured_percent": 8.0, "vCPU_hours": 0.57, "longest_run": "Our DFT code, PBE relaxation (20 atoms, 12 k-points, 10 steps): 30 s on 4 vCPUs (AMD EPYC)"}, {"method": "PBEsol", "program": "our DFT code", "values": {"formation energy": -0.251}, "volume_above_measured_percent": -2.5, "vCPU_hours": 0.5, "longest_run": "Our DFT code, PBEsol relaxation (20 atoms, 24 k-points, 14 steps): 29 s on 16 vCPUs (Intel Xeon)", "notes_on_the_results": {"notes": ["Its formation energy is from white Sn (space group I4_1/amd; PBEsol puts this form 26 meV per atom lower than grey Sn), black P (space group Cmce; measured enthalpies usually start from red P or else from white P, which lies higher) and trigonal Se (space group P3_121)."]}}, {"method": "PBEsol", "program": "VASP 6.6.1", "values": {"formation energy": -0.247}, "volume_above_measured_percent": -2.5, "notes_on_the_results": {"notes": ["Its formation energy is from white Sn (space group I4_1/amd; PBEsol puts this form 30 meV per atom lower than grey Sn), black P (space group Cmce; measured enthalpies usually start from red P or else from white P, which lies higher) and trigonal Se (space group P3_121)."]}}, {"method": "revPBE", "program": "our DFT code", "caution": "Some of these results are doubtful; see the notes after them.", "values": {"formation energy": -0.213}, "volume_above_measured_percent": 18.0, "vCPU_hours": 0.94, "longest_run": "Our DFT code, revPBE relaxation (20 atoms, 24 k-points, 27 steps): 62 s on 16 vCPUs (Intel Xeon)"}, {"method": "RPBE", "program": "our DFT code", "caution": "Some of these results are doubtful; see the notes after them.", "values": {"formation energy": -0.235}, "volume_above_measured_percent": 83.7, "vCPU_hours": 0.9, "longest_run": "Our DFT code, RPBE relaxation (20 atoms, 12 k-points, 21 steps): 72 s on 4 vCPUs (AMD EPYC)"}], "GGAs with dispersion forces": [{"method": "BEEF-vdW", "program": "VASP 6.6.1", "values": {"formation energy": -0.26}, "volume_above_measured_percent": 11.1}, {"method": "optB86b-vdW", "program": "VASP 6.6.1", "values": {"formation energy": -0.251}, "volume_above_measured_percent": 0.6, "notes_on_the_results": {"notes": ["Its formation energy is from white Sn (space group I4_1/amd; optB86b-vdW puts this form 23 meV per atom lower than grey Sn), black P (space group Cmce; measured enthalpies usually start from red P or else from white P, which lies higher) and trigonal Se (space group P3_121)."]}}, {"method": "optB88-vdW", "program": "VASP 6.6.1", "values": {"formation energy": -0.251}, "volume_above_measured_percent": 3.9}, {"method": "PBE+D3", "program": "our DFT code", "values": {"formation energy": -0.257}, "volume_above_measured_percent": -2.6, "vCPU_hours": 0.41, "longest_run": "Our DFT code, PBE+D3 single point (20 atoms, 24 k-points, spin-polarised): 28 s on 4 vCPUs (AMD EPYC)", "notes_on_the_results": {"notes": ["Its formation energy is from white Sn (space group I4_1/amd; PBE+D3 puts this form 49 meV per atom lower than grey Sn), black P (space group Cmce; measured enthalpies usually start from red P or else from white P, which lies higher) and trigonal Se (space group P3_121)."]}}, {"method": "rev-vdW-DF2", "program": "VASP 6.6.1", "values": {"formation energy": -0.251}, "volume_above_measured_percent": 0.3}, {"method": "revPBE+D3", "program": "our DFT code", "values": {"formation energy": -0.252}, "volume_above_measured_percent": -5.3, "vCPU_hours": 0.48, "longest_run": "Our DFT code, revPBE+D3 single point (20 atoms, 24 k-points, spin-polarised): 44 s on 4 vCPUs (AMD EPYC)", "notes_on_the_results": {"notes": ["Its formation energy is from white Sn (space group I4_1/amd; revPBE+D3 puts this form 96 meV per atom lower than grey Sn), black P (space group Cmce; measured enthalpies usually start from red P or else from white P, which lies higher) and trigonal Se (space group P3_121)."]}}, {"method": "rVV10", "program": "VASP 6.6.1", "values": {"formation energy": -0.243}, "volume_above_measured_percent": 5.6}, {"method": "vdW-DF-cx", "program": "VASP 6.6.1", "values": {"formation energy": -0.244}, "volume_above_measured_percent": -2.2, "notes_on_the_results": {"notes": ["Its formation energy is from white Sn (space group I4_1/amd; vdW-DF-cx puts this form 56 meV per atom lower than grey Sn), black P (space group Cmce; measured enthalpies usually start from red P or else from white P, which lies higher) and trigonal Se (space group P3_121)."]}}, {"method": "vdW-DF2", "program": "VASP 6.6.1", "caution": "Some of these results are doubtful; see the notes after them.", "values": {"formation energy": -0.232}, "volume_above_measured_percent": 18.4}, {"method": "vdW-DF3-opt2", "program": "VASP 6.6.1", "values": {"formation energy": -0.247}, "volume_above_measured_percent": 0.0, "notes_on_the_results": {"notes": ["Its formation energy is from white Sn (space group I4_1/amd; vdW-DF3-opt2 puts this form 13 meV per atom lower than grey Sn), black P (space group Cmce; measured enthalpies usually start from red P or else from white P, which lies higher) and trigonal Se (space group P3_121)."]}}], "meta-GGAs": [{"method": "LAK", "program": "VASP 6.6.1", "caution": "Some of these results are doubtful; see the notes after them.", "values": {"formation energy": -0.267}, "volume_above_measured_percent": 16.3}, {"method": "MS2", "program": "VASP 6.6.1", "values": {"formation energy": -0.24}, "volume_above_measured_percent": 3.1, "notes_on_the_results": {"notes": ["Its formation energy is from white Sn (space group I4_1/amd; MS2 puts this form 43 meV per atom lower than grey Sn), black P (space group Cmce; measured enthalpies usually start from red P or else from white P, which lies higher) and trigonal Se (space group P3_121)."]}}, {"method": "OFR2", "program": "VASP 6.6.1", "notes": ["In our tests this functional took one or more elements, which it isn't run on, to energies that seem too low by over 0.1 eV per atom. A compound could do the same."], "values": {"formation energy": -0.248}, "volume_above_measured_percent": 0.3}, {"method": "r²SCAN", "program": "our DFT code", "values": {"formation energy": -0.287, "cohesive energy": 3.13}, "volume_above_measured_percent": 7.0, "vCPU_hours": 0.82, "longest_run": "Our DFT code, r²SCAN relaxation (20 atoms, 24 k-points, 9 steps): 51 s on 16 vCPUs (AMD EPYC)"}, {"method": "r²SCAN", "program": "VASP 6.6.1", "values": {"formation energy": -0.288, "cohesive energy": 3.13}, "volume_above_measured_percent": 6.8}, {"method": "r²SCAN", "program": "ABINIT 10.8.3", "values": {"formation energy": -0.283}, "volume_above_measured_percent": 6.8}, {"method": "r²SCAN+D3", "program": "our DFT code", "values": {"formation energy": -0.293}, "volume_above_measured_percent": 2.4, "vCPU_hours": 0.61, "longest_run": "Our DFT code, r²SCAN+D3 single point (20 atoms, 24 k-points, spin-polarised): 47 s on 4 vCPUs (AMD EPYC)"}, {"method": "r²SCAN+D4", "program": "our DFT code", "values": {"formation energy": -0.295}, "volume_above_measured_percent": 4.7, "vCPU_hours": 0.66, "longest_run": "Our DFT code, r²SCAN+D4 single point (20 atoms, 24 k-points, spin-polarised): 48 s on 4 vCPUs (AMD EPYC)"}, {"method": "r²SCAN+rVV10", "program": "our DFT code", "values": {"formation energy": -0.294, "cohesive energy": 3.32}, "volume_above_measured_percent": 2.4, "vCPU_hours": 0.58, "longest_run": "Our DFT code, r²SCAN+rVV10 relaxation (20 atoms, 24 k-points, 14 steps): 29 s on 16 vCPUs (AMD EPYC)"}, {"method": "SCAN", "program": "VASP 6.6.1", "values": {"formation energy": -0.254}, "volume_above_measured_percent": 6.3}, {"method": "r²SCAN+rVV10, corrected for spin–orbit coupling", "program": "our DFT code", "structure_from": "r²SCAN+rVV10", "spin_orbit_shift_from": {"formation energy": "r²SCAN+rVV10+SOC in our DFT code"}, "values": {"formation energy": -0.288}, "vCPU_hours": 0.098, "longest_run": "Our DFT code, r²SCAN+rVV10+SOC single point with band energies (20 atoms, 12 k-points, bands at 16 k-points): 22 s on 16 vCPUs (AMD EPYC)"}, {"method": "r²SCAN, corrected for spin–orbit coupling", "program": "our DFT code", "structure_from": "r²SCAN", "spin_orbit_shift_from": {"formation energy": "r²SCAN+SOC in our DFT code"}, "caution": "Some of these results are doubtful; see the notes after them.", "values": {"formation energy": -0.282}, "vCPU_hours": 0.1, "longest_run": "Our DFT code, r²SCAN+SOC single point with band energies (20 atoms, 12 k-points, bands at 16 k-points): 23 s on 16 vCPUs (AMD EPYC)"}], "hybrid functionals": [{"method": "B3LYP", "program": "our DFT code", "caution": "Some of these results are doubtful; see the notes after them.", "values": {"formation energy": -0.25}, "volume_above_measured_percent": 22.1, "vCPU_hours": 2.2, "longest_run": "Our DFT code, B3LYP relaxation (20 atoms, 12 k-points, 10 steps): 3.0 min on 16 vCPUs (Intel Xeon)"}, {"method": "HSE06", "program": "our DFT code", "values": {"formation energy": -0.278}, "volume_above_measured_percent": 7.2, "vCPU_hours": 2.0, "longest_run": "Our DFT code, HSE06 relaxation (20 atoms, 12 k-points, 8 steps): 2.1 min on 16 vCPUs (AMD EPYC)"}, {"method": "HSE06", "program": "VASP 6.6.1", "values": {"formation energy": -0.279}, "volume_above_measured_percent": 7.0}, {"method": "HSE06+D3", "program": "our DFT code", "values": {"formation energy": -0.305}, "volume_above_measured_percent": -5.0, "vCPU_hours": 1.8, "longest_run": "Our DFT code, HSE06+D3 relaxation (20 atoms, 12 k-points, 10 steps): 2.6 min on 16 vCPUs (AMD EPYC)"}, {"method": "HSEsol", "program": "our DFT code", "values": {"formation energy": -0.29}, "volume_above_measured_percent": 0.0, "vCPU_hours": 7.6, "longest_run": "Our DFT code, HSEsol relaxation (20 atoms, 12 k-points, 9 steps): 19 min on 16 vCPUs (Intel Xeon)"}, {"method": "PBE0", "program": "our DFT code", "values": {"formation energy": -0.28}, "volume_above_measured_percent": 7.2, "vCPU_hours": 2.0, "longest_run": "Our DFT code, PBE0 relaxation (20 atoms, 12 k-points, 9 steps): 3.1 min on 16 vCPUs (Intel Xeon)"}, {"method": "r²SCAN0", "program": "our DFT code", "values": {"formation energy": -0.3}, "volume_above_measured_percent": 7.3, "vCPU_hours": 2.6, "longest_run": "Our DFT code, r²SCAN0 single point with band energies (20 atoms, 24 k-points, bands at 6 k-points): 2.4 min on 32 vCPUs (Intel Xeon)"}, {"method": "r²SCANh", "program": "our DFT code", "values": {"formation energy": -0.294}, "volume_above_measured_percent": 7.2, "vCPU_hours": 1.6, "longest_run": "Our DFT code, r²SCANh relaxation (20 atoms, 12 k-points, 8 steps): 2.1 min on 16 vCPUs (Intel Xeon)"}, {"method": "HSE06, corrected for spin–orbit coupling", "program": "our DFT code", "structure_from": "HSE06", "spin_orbit_shift_from": {"formation energy": "r²SCAN+SOC in our DFT code"}, "values": {"formation energy": -0.272}, "vCPU_hours": 3.4, "longest_run": "Our DFT code, HSE06+SOC single point with band energies (20 atoms, 8 k-points, bands at 2 k-points): 6.2 min on 32 vCPUs (AMD EPYC)"}]}, "without_a_value": [{"methods": ["revTPSS in VASP"], "why": "Our set-up doesn't run it."}, {"methods": ["r²SCAN-L in VASP"], "why": "Our set-up doesn't run it."}], "notes_on_the_results": {"notes_on_several_methods": [{"methods": ["AM05", "BLYP", "PBE", "revPBE", "RPBE", "BEEF-vdW", "optB88-vdW", "rev-vdW-DF2", "rVV10", "vdW-DF2", "LAK", "OFR2", "r²SCAN", "r²SCAN+D3", "r²SCAN+D4", "r²SCAN+rVV10", "SCAN", "r²SCAN+rVV10, corrected for spin–orbit coupling", "r²SCAN, corrected for spin–orbit coupling", "B3LYP", "HSE06", "HSE06+D3", "HSEsol", "PBE0", "r²SCAN0", "r²SCANh", "HSE06, corrected for spin–orbit coupling"], "note": "Its formation energy is from grey Sn (space group Fd-3m), black P (space group Cmce; measured enthalpies usually start from red P or else from white P, which lies higher) and trigonal Se (space group P3_121)."}, {"methods": ["BLYP", "revPBE", "RPBE", "vdW-DF2", "LAK", "r²SCAN in our DFT code", "r²SCAN, corrected for spin–orbit coupling", "B3LYP"], "note": "Its relaxation moved far from the starting structure, so its bonding may differ from the real crystal's."}]}}